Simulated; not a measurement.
{"formula": "HfCo2", "space_group": "Fd-3m", "property": "relaxed structure and ground state", "method": {"name": "LAK", "program": "VASP 6.6.1", "in_general": "The crystal is relaxed with density functional theory in VASP, a plane-wave PAW code, using LAK, a meta-GGA functional, with spin. DFT starts from a learned potential's guess (PET-MAD or PET-OMat) where that lies near the starting structure, and from the starting structure too where the guess goes far. A few collinear magnetic orders are tried wherever a moment survives, and the relaxation keeps the starting symmetry unless such an order lowers it. All this is at 0 K, for perfectly ordered crystals, without zero-point energy, spin–orbit coupling, a Hubbard U or long-range dispersion forces. VASP gives the energies, forces and stresses, and our own optimiser moves the atoms and the cell, with the stress corrected for the finite cutoff."}, "structure": {"origin_choice": 2, "cell": {"a": 7.037}, "sites": [["Hf", "8a", 0.125, 0.125, 0.125], ["Co", "16d", 0.5, 0.5, 0.5]], "relaxed_in": "LAK", "starting_structure": "a measured one from the Crystallography Open Database", "before_relaxation": {"space_group": "Fd-3m", "origin_choice": 2, "cell": {"a": 6.898}, "sites": [["Hf", "8a", 0.125, 0.125, 0.125], ["Co", "16d", 0.5, 0.5, 0.5]]}}, "values": {"volume_Å3_per_atom": 14.52, "density_g_per_cm3": 11.3, "formation_energy_eV_per_atom": -0.162, "band_gap_eV": 0.0, "magnetic_order": "ferromagnetic", "net_spin_moment_μB_per_formula_unit": 2.21, "largest_atomic_spin_moment_μB": 1.65}, "measured": ["Measured at an unlisted temperature: a = 6.898 Å (Buschow et al., Journal of the Less-Common Metals 59, 61, 1978; COD 1524140). The relaxed volume is 6.2% larger."], "notes_on_the_results": {"notes": ["Relaxed HfCo₂: space group Fd-3m, 6 atoms in the primitive cell, 14.52 Å³ per atom, 11.30 g/cm³", "Neighbours: Hf has 12 Co at 2.92 Å and 4 Hf at 3.05 Å. Co has 6 Co at 2.49 Å and 6 Hf at 2.92 Å [icosahedron].", "Formation energy: −0.162 eV per atom, from hcp Hf (space group P6_3/mmc) and ferromagnetic fcc Co (space group Fm-3m; LAK puts this form 66 meV per atom lower than hcp Co).", "Magnetism: ferromagnetic, with a net moment of 2.21 μB per formula unit (μ₀M = 0.591 T). The moments within atomic spheres, whose radii are about 0.4 of each atom's shortest bond and so grow with it, are Hf −0.42, Co 1.65 μB. The opposed moments on Hf are too small to count in the order's name, and over 0.5 μB they would make it ferrimagnetic.", "This is the lowest state found from seven collinear starts. On the structure relaxed from parallel spins, rougher runs with fewer k-points give the states these energies in meV per Co, by the share of Co–Co pairs that are opposed: parallel, 0; 1/4 at 2.49 Å and half at 4.31 Å, +82; 1/3 at 2.49 Å and 2/3 at 4.31 Å, +130; 2/3 at 2.49 Å and 2/3 at 4.31 Å, +173. With each relaxed and with the full k-points, the best other state lies 51 meV per Co higher. The list leaves out further states, from +205 up.", "Band gap (LAK): none, so it is a metal. The density of states at the Fermi level, averaged over about 0.1 eV, is 0.54 per eV per atom. Its spin polarisation is 13%, in favour of the minority spin."]}, "run_times": {"this_calculation": ["VASP, LAK single point, 10 runs: from 1.7 min (6 atoms, 4×4×4 k-mesh, spin-polarised, light settings) to 21 min (12 atoms, 216 k-points, spin-polarised, light settings) on 4 vCPUs (Intel Xeon), summing to 79 min.", "VASP, LAK single point, 3 runs (spin-polarised): from 4.8 min (6 atoms, 8×8×8 k-mesh) to 24 min (12 atoms, 256 k-points) on 16 vCPUs, summing to 42 min.", "The learned potential PET-OMat, finite-difference Hessian to precondition DFT's relaxation, 5 runs: from 8 s (6 atoms) to 10 s (12 atoms) on 4 vCPUs, summing to 46 s.", "VASP, LAK relaxation (6 atoms, 6×6×6 k-mesh, spin-polarised, 4 steps): 15 min on 4 vCPUs (Intel Xeon).", "VASP, LAK relaxation, 4 runs (spin-polarised): from 13 min (6 atoms, 6×6×6 k-mesh, 4 steps) to 73 min (12 atoms, 108 k-points, 9 steps) on 16 vCPUs, summing to 2.2 h.", "VASP, LAK single point with band energies (6 atoms, 8×8×8 k-mesh, bands at 68 k-points, spin-polarised): 4.5 min on 16 vCPUs (Intel Xeon).", "Together these used 53 vCPU-hours."]}}